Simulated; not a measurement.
{"material": "amorphous Ti₃₈Zr₃₃Nb₂₉ oxide", "family": "optical oxide films and glasses", "design": {"base": "Nb", "second": "Zr", "second_percent": 33, "third": "Ti", "third_percent": 38, "fourth": null, "fourth_percent": 0}, "nominal_atomic_percent": {"Nb": 9.22, "O": 68.2, "Ti": 12.08, "Zr": 10.49}, "method": "The learned potential PET-MAD-S 1.6 cooled 6 melts of about 100 atoms (starting temperature 3500 to 4200 K) at 78 to 93 K/ps, with its pressure corrected to DFT's, to 45% of their starting temperature, and then to 300 K in a few ps. r²SCAN+rVV10 then relaxed each glass's atoms and volume at 0 K. Springs kept the hot anions from pairing. So fast a quench leaves more disorder than a real glass has, and the composition may really crystallise or unmix. VASP then calculated the cells in r²SCAN+rVV10 at one k-point, without spin. A cell counts as relaxed if no force is over 0.15 eV/Å. A learned potential proposes how the ions follow a strain or a field, and directions in which it slides are pinned. That can leave one cell's modulus a fifth too high. The moduli are Voigt's averages, an upper bound. Neighbours are counted within 1.32 times the cation's usual distance to its three nearest anions, and their means are over the cations. The mean bond length averages each kind of bond's median. The formation energy is from the elements' crystals and molecules, whose runs had their own cutoff and k-meshes, with no correction. The electrons' responses are plain r²SCAN's. The spectrum is of independent electrons on a finer mesh, with the empty bands raised by HSE06's shift. Tauc's line is fitted where α is 30,000 to 200,000 per cm, and no gap is given where it ends well below the cells' lowest transitions. The index is at 633 nm, from ε∞ in a finite field, with that spectrum's dispersion.", "check_against_measurements": {"summary": "Against measurements on dense films and bulk glasses of oxides and oxynitrides, this method's mean error, and its root-mean-square error in a change, were: density 1% low and 5% (45 cases); Young's modulus 18% low and 21% (29 cases); index 1% high and 3% (34 cases); dielectric constant κ 3% low and 37% (76 cases); Tauc gap 13% low and 23% (31 cases, and 1 with no value). Over amorphous materials of all sorts, they were 1% high and 2% for 50 bond lengths, and 1% high and 13% for 53 coordination numbers. No formation energy or thermal conductivity was compared.", "properties": {"density": {"bar": "met", "least_change_taken_as_resolved": "12%"}, "Young's modulus": {"bar": "missed, with an error in a change of 21% (23% among films), against a bar of 11% and 64% for predicting no change", "least_change_taken_as_resolved": "26%"}, "refractive index": {"bar": "missed, with an error in a change of 4.1% among films, against a bar of 3.5% and 19% for predicting no change", "least_change_taken_as_resolved": "7%"}, "dielectric constant κ": {"bar": "missed, with an error in a change of 37% (45% among films), against a bar of 15% and 90% for predicting no change", "least_change_taken_as_resolved": "57%"}, "Tauc gap": {"bar": "missed, with an error in a change of 23%, against a bar of 9% and 39% for predicting no change", "least_change_taken_as_resolved": "26%"}, "mean bond length": {"bar": "missed, with an error in a change of 2.7% among films, against a bar of 2% and 22% for predicting no change", "least_change_taken_as_resolved": "4%"}, "mean coordination number": {"bar": "missed, with an error in a change of 13% (15% among films), against a bar of 10% and 69% for predicting no change", "least_change_taken_as_resolved": "17%"}}}, "known_limit": "In the comparison with measurements, five of nine films with much La or Zr had a calculated κ of 1.6 to 1.8 times the measured one, though two of LaLuO₃ had a third too little. So a rise in κ that comes from adding either may not be real.", "density_g_per_cm3": {"mean": 4.689, "standard_error": 0.083, "cells": 6}, "youngs_modulus_gpa": {"mean": 116.708, "standard_error": 6.139, "cells": 6}, "refractive_index": {"mean": 2.279, "standard_error": 0.027, "cells": 4}, "static_dielectric_constant": {"mean": 25.194, "standard_error": 1.144, "cells": 4}, "tauc_gap_ev": {"mean": 4.148, "standard_error": 0.046, "cells": 4}, "mean_coordination": {"mean": 5.995, "standard_error": 0.067, "cells": 6}, "mean_bond_length_angstrom": {"mean": 2.026, "standard_error": 0.005, "cells": 6}, "formation_energy_ev_per_atom": {"mean": -3.272, "standard_error": 0.01, "cells": 6}, "reuss_lower_bound_on_youngs_modulus_gpa": 106.023, "neighbours": {"Nb": {"O": {"number": 5.857, "median_distance_angstrom": 1.984}}, "O": {"Nb": {"number": 0.8, "median_distance_angstrom": 1.984}, "Ti": {"number": 0.966, "median_distance_angstrom": 1.935}, "Zr": {"number": 1.027, "median_distance_angstrom": 2.143}}, "Ti": {"O": {"number": 5.5, "median_distance_angstrom": 1.935}}, "Zr": {"O": {"number": 6.683, "median_distance_angstrom": 2.143}}}, "spectrum": {"note": "Near and below the gap it includes the defect states that so fast a quench leaves.", "photon_energy_ev": [3.1, 3.6, 4.1, 4.6, 5.1, 5.6, 6.1, 6.6, 7.1], "epsilon_2": [0.0, 0.0, 0.063, 0.657, 2.547, 4.657, 5.616, 5.999, 5.853]}, "notes_on_the_results": {"remarks": ["HSE06's highest filled and lowest empty levels at Γ, which may be a defect's, lie 4.02, 4.05, 4.26, 4.15 eV apart in the cells. It puts the six levels on each side of the gap 1.16 eV further apart, on average, than r²SCAN does.", "Tauc's line is fitted to the cells' mean r²SCAN spectrum of independent electrons, raised by that much, where α is 30,000 to 200,000 cm⁻¹. α first reaches 10,000 cm⁻¹ at 4.30 eV and 100,000 cm⁻¹ at 4.80 eV.", "The cells' own indices are 2.259, 2.359, 2.242, 2.256, and those cells' mean density is 4.660 g/cm³."]}, "run_times": ["melt and quench on the learned potential PET-MAD-S 1.6 (with VASP's single points, to correct its pressure), 6 runs (97 to 104 atoms): 4,463 to 6,915 s each on 4 vCPUs (AMD EPYC, Intel Xeon).", "r²SCAN+rVV10 relaxation in VASP, 6 runs (97 to 104 atoms): 367 to 1,829 s each on 16 vCPUs (AMD EPYC, Intel Xeon).", "r²SCAN response to a field in VASP, 4 runs (97 to 101 atoms): 1,846 to 3,681 s each on 16 vCPUs (AMD EPYC).", "r²SCAN+rVV10 force constants in VASP, 4 runs (97 to 101 atoms): 902 to 1,203 s each on 16 vCPUs (AMD EPYC).", "r²SCAN+rVV10 elastic constants in VASP, 6 runs (97 to 104 atoms): 950 to 3,184 s each on 16 vCPUs (AMD EPYC, Intel Xeon).", "HSE06 levels in VASP, 4 runs (97 to 101 atoms): 207 to 395 s each on 16 vCPUs (AMD EPYC, Intel Xeon).", "r²SCAN optical spectrum in VASP, 4 runs (97 to 101 atoms): 607 to 1,112 s each on 16 vCPUs (AMD EPYC, Intel Xeon)."]}